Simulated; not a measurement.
{"formula": "Ti2NiPtSn2", "space_group": "Pm", "property": "elastic stiffness", "method": {"name": "r²SCAN, from the stresses under strains of about 1% with the atoms relaxed, at 0 K", "program": "dft", "known_error": "In our tests of r²SCAN on semiconductors and insulators without moments, the bulk modulus was typically 6% from the measured one (167 crystals), and the shear modulus 4%, mostly too high (57)."}, "notes": ["The constants are the independent ones, in Voigt's notation, with x along a and y in the plane of a and b.", "The first three moduli are a polycrystal's, as Hill's means of Reuss's and Voigt's bounds, and they give the sound speeds and the Debye temperature. The hydrostatic bulk modulus is a single crystal's, in the limit of zero pressure. The minimum conductivity is Cahill's estimate of what vibrations alone would carry in the same solid fully disordered, at high temperature, and isn't the crystal's.", "An elastically stable crystal can still have unstable vibrations.", "The values leave out spin–orbit coupling.", "The remaining notes are on the crystal's structure and ground state.", "In an intermetallic compound, boride, carbide or silicide of a transition metal, the gap in r²SCAN can be too wide as well as too narrow."], "structure": {"cell": {"a": 7.426, "b": 4.276, "c": 14.199, "beta": 99.83}, "sites": [["Ti", "1a", 0, 0, 0], ["Ti", "1a", 0.2443, 0, 0.7514], ["Ti", "1a", 0.4924, 0, 0.502], ["Ti", "1a", 0.7455, 0, 0.2429], ["Ti", "1b", 0.0009, 0.5, 0.5023], ["Ti", "1b", 0.2437, 0.5, 0.2429], ["Ti", "1b", 0.4983, 0.5, 0.0023], ["Ti", "1b", 0.7536, 0.5, 0.7538], ["Ni", "1a", 0.1845, 0, 0.5647], ["Ni", "1a", 0.6855, 0, 0.0619], ["Ni", "1a", 0.9387, 0, 0.8153], ["Ni", "1b", 0.1849, 0.5, 0.0607], ["Pt", "1a", 0.431, 0, 0.3083], ["Pt", "1b", 0.4354, 0.5, 0.8145], ["Pt", "1b", 0.6852, 0.5, 0.5655], ["Pt", "1b", 0.9346, 0.5, 0.3087], ["Sn", "1a", 0.1232, 0, 0.3817], ["Sn", "1a", 0.3694, 0, 0.1159], ["Sn", "1a", 0.6367, 0, 0.88], ["Sn", "1a", 0.8852, 0, 0.6315], ["Sn", "1b", 0.1141, 0.5, 0.878], ["Sn", "1b", 0.36, 0.5, 0.6233], ["Sn", "1b", 0.622, 0.5, 0.3751], ["Sn", "1b", 0.8705, 0.5, 0.1159]], "relaxed_in": "r²SCAN", "starting_structure": "a calculated one from the Open Quantum Materials Database"}, "values": {"bulk_modulus_GPa": 143, "shear_modulus_GPa": 67.6, "young_modulus_GPa": 175, "poisson_ratio": 0.3, "elastically_stable": true, "elastic_constants_GPa": {"C11": 234, "C12": 99.2, "C13": 95.6, "C22": 231, "C23": 94.5, "C33": 239, "C44": 66.6, "C55": 66.5, "C66": 67.2, "C15": -3.8, "C25": 6.0, "C35": 1.0, "C46": 4.2}, "density_g_per_cm3": 8.78, "hydrostatic_bulk_modulus_GPa": 143, "bulk_modulus_bounds_GPa": [143, 143], "shear_modulus_bounds_GPa": [67.4, 67.8], "universal_anisotropy_index": 0.02, "bulk_over_shear_modulus": 2.11, "young_moduli_along_x_y_z_GPa": [176, 174, 185], "linear_compressibilities_along_x_y_z_per_TPa": [2.31, 2.39, 2.31], "longitudinal_sound_speed_km_per_s": 5.15, "transverse_sound_speed_km_per_s": 2.78, "mean_sound_speed_km_per_s": 3.1, "debye_temperature_K": 349, "minimum_lattice_thermal_conductivity_W_per_m_K": 0.85}, "ground_state": {"method": "r²SCAN", "program": "dft", "energy_above_hull_meV_per_atom": 16, "magnetic_order": "none"}, "run_times": {"this_property": ["r²SCAN relaxation in a fixed cell for the elastic constants, 8 runs (24 atoms, 120 k-points, 4 steps): 45 s to 3.7 min each on 16 vCPUs, summing to 21 min."]}}